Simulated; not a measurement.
{"formula": "AcBr3", "space_group": "P6_3/m", "property": "large polarons", "method": {"name": "r²SCAN+rVV10, by Fröhlich's model and Feynman's solution of it, from the band masses, the Born charges and the vibrations at Γ, with the response to a field in r²SCAN", "program": "dft", "known_error": "In our tests on six simple semiconductors and halides, the electrons' coupling lay within 20% of the value that follows from measurements in five (listed by Devreese, arXiv:cond-mat/0004497) and was half of it in CuCl (whose measured phonon we took from memory), and holes, edges of d or f bands and compounds of Pb, Bi or Po weren't tested."}, "notes": ["Spin–orbit coupling is left out. Where an edge is made of the levels of Ac or Br, other than s levels, it can change that carrier's mass severalfold, and the other values change with the mass.", "Masses are in electron masses, at the polar phonons' energy from each band edge, and α is the Fröhlich coupling. The model leaves out short-range forces, which can trap a carrier whatever its α.", "The remaining notes are on the crystal's structure and ground state.", "The gap of a halide in r²SCAN+rVV10 is typically 25 to 35% too narrow, by our tests.", "With spin–orbit coupling a gap in r²SCAN+rVV10 is usually too narrow, so it needn't be nearer the real one than the gap without."], "caution": "The crystal's structure or ground state is in some doubt; see the notes after the results.", "values": {"electron_frohlich_coupling": 3.17, "electron_polaron_binding_meV": 66, "electron_polaron_mass_m_e": 1.4, "hole_frohlich_coupling": null, "hole_polaron_binding_meV": null, "hole_polaron_mass_m_e": null, "mean_longitudinal_polar_phonon_meV": 20}, "structure": {"cell": {"a": 8.08, "c": 4.707}, "sites": [["Ac", "2c", "1/3", "2/3", 0.25], ["Br", "6h", 0.3826, 0.0857, 0.25]], "relaxed_in": "r²SCAN+rVV10", "starting_structure": "a measured one from the Crystallography Open Database"}, "ground_state": {"method": "r²SCAN+rVV10", "program": "dft", "energy_above_hull_meV_per_atom": 0, "magnetic_order": "none"}, "notes_on_the_results": {"notes": ["ε∞ is 3.76 and ε₀ is 8.12, and 1/ε∞ − 1/ε₀, as a mean over directions, is 0.142. The longitudinal polar modes that screen most lie at about 20 meV.", "Electrons, at Γ: the conductivity mass is 0.73, and α uses ⟨√m⟩² = 0.73. Summed over the polar modes, α is 3.17, and with a mean phonon of 20 meV the length √(ħ/2mω) is 16.1 Å. The polaron is bound by 66.2 meV, and its mass is 1.4.", "Holes, at Γ: the conductivity mass is 1.8, and α uses ⟨√m⟩² = 1.7, over 2 bands. Summed over the polar modes, α is 4.75, and with a mean phonon of 20 meV the length √(ħ/2mω) is 10.7 Å. The polaron is bound by 102 meV, and its mass is 10. With the band's anisotropy, the coupling is taken to add to the polaron's mass as α = 5.72 would in a round band. The bands' mixing, which is left out, would make the polaron heavier. By direction and band, the masses run from about 0.43 to 6.6 or more, so one mass stands for them only roughly. The polaron's mass is unsure, since at so strong a coupling it rises steeply with any error in α, and the carrier may trap itself. None of these numbers for the holes counts as a value, since in r²SCAN+rVV10 another valley at M, or a flat stretch of the band, lies within 0.05 eV of their edge, and the model leaves that out.", "The remaining notes are on the crystal's structure and ground state.", "Only estimates put some other structures of this formula higher, so one may still be lower. They rest partly on a stored DFT result in the DFT code's r²SCAN+D4, shifted by a fit to the scale of the DFT code's r²SCAN+rVV10, and partly on a structure that a learned potential relaxed, and DFT didn't."]}, "run_times": {"this_property": ["r²SCAN+rVV10 finite-difference Γ-point phonons with their ground state (8 atoms, 45 k-points): 1.9 min on 16 vCPUs (AMD EPYC).", "r²SCAN DFPT permittivity and Born charges with their ground state (8 atoms, 45 k-points, 96-point k-mesh for the field's response in a reduced basis, 640-point k-mesh for the sum of the electric susceptibility): 3.0 min on 4 vCPUs (AMD EPYC).", "r²SCAN+rVV10 single point with band energies, 3 runs (8 atoms, 45 k-points): from 17 s (bands at 7 k-points) to 24 s (bands at 49 k-points) on 4 vCPUs (Intel Xeon), summing to 62 s.", "Together these used 47 vCPU-minutes."]}}